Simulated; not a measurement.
{"material": "amorphous SiO₂/largely crystalline HfO₂ with an oxide layer of 50% Ta and 50% Tl", "family": "dipole layers between amorphous silica and largely crystalline hafnia", "design": {"dopant": "Tl", "codopant": "Ta", "share": 50}, "added_cations_1e14_per_cm2": {"Ta": 3.63, "Tl": 3.63}, "method": "Learned potentials made this structure. NEP89 quenched the two films, and PET-MAD relaxed them, and then, with every mass set to 25 u, melted the middle of the stack at 5000 K, held it at 3200 K for 4.5 ps, cooled it to 1400 K in 9 ps and then to 100 K, and relaxed it. r²SCAN at 500 eV (PAW, Γ point, dipole correction) then relaxed it for up to 12 steps, towards 0.12 eV/Å. Atoms tagged 0 stayed where the potentials put them, and those tagged 2 moved as one body. The undoped stacks' and crystalline oxides' values were calculated beforehand in the DFT code, with the same PAW files. A threshold shift is the vacuum step of a blank, which is the same stack with a layer of HfO₂, less this stack's.", "check_against_measurements": "This method missed its check: for six elements, differences between mean shifts were 0.32 V off, where 0.25 was allowed and predicting no change gives 0.44. That supports a large change's direction, and not its size. The other quantities are unchecked. No measured shift was compared for Tl.", "limits": "There is no silicon channel, gate metal or fixed charge, and the layer was put at the interface by hand. The potentials have no explicit long-range electrostatics. PET-MAD's energies favour large dipoles more than r²SCAN's do, so it probably exaggerates differences between layers. The slab's free faces can set its gap. The melt's height is fixed by an assumed volume for each oxide, which the added thickness mostly repeats.", "note": "This is one small glass. Its step scatters from glass to glass by 0.6 to 1.2 V, depending on the layer, so only the mean of many is a prediction. A state's shares are as the DFT code divides it among the atoms, and another division would give other shares.", "zero_of_the_shifts": "The blank only adds HfO₂ to HfO₂, which should shift nothing, yet its vacuum step lies 0.26 ± 0.05 V from that of the stack with no layer, for an unknown cause. So the zero of these shifts is unsure by about that much, and those from the blank were mostly more negative than the measured ones.", "threshold_shift_of_all_cells_V": {"mean": -0.627, "standard_error": 0.073, "cells": 128, "mean_from_the_stack_with_no_layer": -0.362}, "r2SCAN": {"vacuum_step_hafnia_less_silica_eV": -1.544, "slab_gap_eV": 3.655, "highest_filled_state_shares": {"O": 0.67, "Si": 0.01, "Hf": 0.02, "Ta": 0.02, "Tl": 0.28}, "lowest_empty_state_shares": {"O": 0.36, "Si": 0.0, "Hf": 0.11, "Ta": 0.5, "Tl": 0.03}, "threshold_shift_V": -0.096, "largest_force_left_eV_per_angstrom": 0.11, "dopants": {"Ta": {"effective_coordination_number": 5.15, "oxygen_bond_angstrom": 1.962, "share_of_its_oxygens_on_Si": 0.05, "share_of_its_oxygens_on_Hf": 0.81}, "Tl": {"effective_coordination_number": 2.31, "oxygen_bond_angstrom": 2.522, "share_of_its_oxygens_on_Si": 0.25, "share_of_its_oxygens_on_Hf": 0.38}}, "Si_O_Si_bridges": 47, "oxygens_on_one_Si": 2, "O_O_bonds": 0}, "HSE06_on_that_structure": {"vacuum_step_hafnia_less_silica_eV": -1.633, "slab_gap_eV": 4.478}, "structure_from_the_learned_potentials": {"cell_angstrom": [10.5, 10.5, 29.0], "elements": "O O Si O Si O Si O O O O Si O Si O O Si O O O O O O Si O O O O Si O O O Si Si Si O O Si O O Si O Si O O Si Si O O Si O Si Si O Si Si O O O O O O O O O O O Si O O Si Si O O Hf Hf O O O Hf Hf O O O O Hf Hf O Hf O Hf Hf O O O O O O O Hf Hf O O O O O O O O O Hf Hf O O O Hf Hf O O Hf O Hf O O O O Hf O Hf Hf O Hf Hf O O O O O Hf O Hf O O O Ta O O Tl O Ta Tl O O Ta O Tl O O O O O O Tl Ta", "tags": "00001100111011010101000000110000100001011011001110101111010001100100101011122122111212212221211121221111211112211212122221222111222112221212122111111111111111111111", "positions_angstrom": [[2.664, 7.051, 7.228], [5.564, 3.476, 7.7], [6.219, 0.589, 6.73], [2.446, 10.055, 8.64], [4.424, 4.076, 11.562], [6.472, 10.166, 9.818], [6.163, 3.412, 6.199], [1.375, 8.033, 5.196], [8.865, 0.865, 9.852], [6.806, 6.57, 9.842], [0.092, 7.501, 11.96], [8.824, 4.387, 7.017], [4.97, 5.634, 11.623], [6.629, 2.059, 11.97], [7.292, 1.156, 7.842], [0.828, 5.34, 10.712], [5.41, 6.345, 5.706], [4.205, 7.079, 9.589], [6.736, 7.254, 5.396], [0.228, 9.722, 10.045], [0.376, 8.959, 7.447], [8.032, 5.595, 7.697], [9.531, 3.603, 8.258], [0.558, 3.048, 8.28], [3.46, 4.846, 8.278], [6.916, 9.828, 5.995], [5.429, 3.095, 12.448], [6.765, 2.207, 10.352], [0.179, 8.973, 5.849], [4.008, 6.889, 5.012], [3.392, 2.081, 8.3], [5.607, 4.732, 5.382], [1.281, 3.865, 11.145], [7.649, 8.38, 6.187], [3.836, 6.4, 8.155], [9.908, 4.815, 5.877], [5.872, 1.86, 5.733], [9.513, 10.306, 10.89], [5.21, 6.528, 7.304], [1.395, 7.618, 9.533], [9.691, 2.086, 12.819], [7.77, 8.082, 7.798], [5.437, 6.895, 10.65], [9.403, 6.843, 9.599], [9.162, 8.438, 5.55], [3.307, 0.58, 7.678], [8.017, 6.799, 8.777], [0.205, 3.242, 12.218], [8.095, 2.439, 12.614], [0.934, 4.253, 5.771], [2.79, 3.936, 11.861], [4.21, 3.451, 8.564], [7.325, 1.003, 9.422], [6.329, 0.452, 12.271], [1.146, 9.088, 8.872], [6.685, 9.617, 11.34], [0.987, 2.714, 5.15], [4.583, 3.49, 10.098], [1.383, 4.032, 7.301], [1.86, 5.415, 5.138], [4.829, 0.07, 7.426], [1.187, 2.972, 9.778], [8.302, 9.329, 11.434], [2.594, 0.757, 6.223], [7.766, 3.491, 6.218], [5.487, 10.31, 16.607], [0.278, 0.039, 5.342], [2.464, 6.873, 5.608], [5.749, 8.278, 11.505], [0.528, 1.597, 7.531], [0.284, 6.878, 10.509], [1.073, 1.298, 6.001], [8.172, 3.052, 16.1], [4.701, 5.213, 18.412], [8.609, 5.288, 19.902], [2.366, 8.749, 23.568], [0.895, 8.752, 22.174], [10.079, 0.659, 12.143], [8.866, 8.76, 21.967], [2.368, 1.747, 23.567], [8.642, 8.718, 19.813], [10.0, 0.002, 20.239], [7.377, 4.98, 18.056], [1.22, 0.0, 23.988], [0.597, 0.486, 16.493], [2.367, 5.245, 23.565], [10.283, 3.498, 22.452], [10.016, 3.513, 20.209], [7.62, 5.25, 23.552], [3.665, 6.998, 23.937], [5.03, 6.999, 22.462], [7.532, 8.386, 16.055], [3.663, 10.498, 23.942], [1.949, 8.792, 18.311], [4.753, 8.706, 18.571], [4.731, 0.076, 20.302], [8.866, 1.749, 21.97], [2.222, 0.039, 20.043], [0.898, 5.248, 22.169], [5.027, 10.499, 22.464], [3.316, 1.787, 19.884], [1.991, 5.249, 18.372], [4.78, 3.574, 20.355], [2.334, 3.638, 20.165], [3.612, 8.753, 21.981], [3.829, 0.43, 14.218], [7.444, 6.961, 19.907], [7.468, 3.521, 20.17], [1.833, 1.871, 18.421], [6.142, 8.75, 22.168], [5.031, 3.498, 22.461], [8.53, 1.683, 19.873], [9.721, 1.646, 18.235], [6.144, 1.747, 22.175], [1.0, 6.934, 16.609], [10.285, 6.999, 22.45], [6.021, 3.456, 18.75], [8.917, 7.002, 23.92], [6.474, 10.497, 23.986], [7.619, 8.75, 23.553], [8.87, 5.251, 21.966], [5.912, 7.043, 18.514], [1.22, 3.499, 23.988], [8.915, 0.002, 23.93], [3.616, 1.746, 21.981], [2.255, 6.966, 19.974], [8.9, 4.855, 16.6], [9.996, 7.007, 20.314], [7.621, 1.748, 23.557], [10.282, 0.002, 22.454], [3.664, 3.495, 23.937], [3.305, 8.796, 19.908], [5.926, 0.044, 18.583], [6.144, 5.25, 22.167], [6.475, 3.503, 23.983], [1.222, 6.996, 23.983], [4.693, 6.851, 20.344], [8.914, 3.501, 23.923], [0.78, 3.584, 18.58], [3.616, 5.245, 21.981], [0.757, 0.025, 18.508], [0.898, 1.75, 22.172], [6.476, 7.001, 23.981], [7.46, 10.422, 20.05], [9.399, 1.501, 16.178], [0.08, 3.648, 16.686], [10.018, 1.898, 14.383], [1.309, 9.392, 14.469], [8.423, 10.446, 16.03], [0.831, 7.133, 18.37], [2.743, 2.214, 15.482], [9.989, 8.665, 18.298], [6.01, 7.187, 16.565], [4.806, 9.611, 15.02], [7.099, 1.761, 18.383], [10.409, 6.05, 13.722], [7.292, 8.789, 18.128], [3.514, 8.337, 15.272], [9.894, 5.482, 18.326], [4.641, 1.876, 18.376], [6.479, 8.881, 14.42], [8.61, 6.706, 15.789], [3.355, 6.022, 15.707], [3.355, 5.291, 19.855]]}, "structure_after_r2SCAN": {"cell_angstrom": [10.5, 10.5, 29.0], "elements": "O O Si O Si O Si O O O O Si O Si O O Si O O O O O O Si O O O O Si O O O Si Si Si O O Si O O Si O Si O O Si Si O O Si O Si Si O Si Si O O O O O O O O O O O Si O O Si Si O O Hf Hf O O O Hf Hf O O O O Hf Hf O Hf O Hf Hf O O O O O O O Hf Hf O O O O O O O O O Hf Hf O O O Hf Hf O O Hf O Hf O O O O Hf O Hf Hf O Hf Hf O O O O O Hf O Hf O O O Ta O O Tl O Ta Tl O O Ta O Tl O O O O O O Tl Ta", "tags": "00001100111011010101000000110000100001011011001110101111010001100100101011122122111212212221211121221111211112211212122221222111222112221212122111111111111111111111", "positions_angstrom": [[2.664, 7.051, 7.228], [5.564, 3.476, 7.7], [6.219, 0.589, 6.73], [2.446, 10.055, 8.64], [4.408, 4.126, 11.552], [6.498, 10.173, 9.814], [6.163, 3.412, 6.199], [1.375, 8.033, 5.196], [8.856, 0.92, 9.878], [6.801, 6.582, 9.842], [0.038, 7.463, 11.938], [8.824, 4.387, 7.017], [4.959, 5.68, 11.614], [6.598, 2.121, 11.921], [7.292, 1.156, 7.842], [0.857, 5.366, 10.623], [5.41, 6.345, 5.706], [4.2, 7.106, 9.578], [6.736, 7.254, 5.396], [0.222, 9.781, 10.065], [0.376, 8.959, 7.447], [8.032, 5.595, 7.697], [9.531, 3.603, 8.258], [0.558, 3.048, 8.28], [3.46, 4.846, 8.278], [6.916, 9.828, 5.995], [5.429, 3.165, 12.426], [6.724, 2.243, 10.3], [0.179, 8.973, 5.849], [4.008, 6.889, 5.012], [3.392, 2.081, 8.3], [5.607, 4.732, 5.382], [1.286, 3.906, 11.109], [7.649, 8.38, 6.187], [3.836, 6.4, 8.155], [9.908, 4.815, 5.877], [5.872, 1.86, 5.733], [9.513, 10.375, 10.92], [5.21, 6.528, 7.304], [1.378, 7.666, 9.543], [9.652, 2.205, 12.781], [7.77, 8.082, 7.798], [5.433, 6.934, 10.639], [9.394, 6.853, 9.58], [9.162, 8.438, 5.55], [3.307, 0.58, 7.678], [8.006, 6.8, 8.768], [0.176, 3.339, 12.17], [8.065, 2.53, 12.533], [0.934, 4.253, 5.771], [2.776, 3.987, 11.856], [4.21, 3.451, 8.564], [7.321, 1.026, 9.42], [6.3, 0.522, 12.231], [1.124, 9.13, 8.881], [6.682, 9.662, 11.35], [0.987, 2.714, 5.15], [4.556, 3.515, 10.101], [1.383, 4.032, 7.301], [1.86, 5.415, 5.138], [4.829, 0.07, 7.426], [1.197, 2.973, 9.771], [8.305, 9.398, 11.479], [2.594, 0.757, 6.223], [7.766, 3.491, 6.218], [5.364, 10.739, 16.572], [0.278, 0.039, 5.342], [2.464, 6.873, 5.608], [5.763, 8.309, 11.498], [0.528, 1.597, 7.531], [0.274, 6.885, 10.473], [1.073, 1.298, 6.001], [8.064, 3.477, 16.028], [4.556, 5.691, 18.396], [8.441, 5.733, 19.86], [2.165, 9.225, 23.54], [0.695, 9.228, 22.146], [10.06, 0.752, 12.174], [8.665, 9.236, 21.939], [2.167, 2.223, 23.539], [8.465, 9.178, 19.783], [9.811, 0.472, 20.223], [7.254, 5.384, 18.011], [1.019, 0.476, 23.96], [0.447, 0.893, 16.5], [2.166, 5.721, 23.537], [10.083, 3.974, 22.424], [9.827, 3.981, 20.167], [7.42, 5.727, 23.524], [3.464, 7.474, 23.909], [4.829, 7.476, 22.434], [7.337, 8.828, 16.027], [3.463, 10.974, 23.914], [1.784, 9.259, 18.3], [4.578, 9.186, 18.554], [4.546, 0.546, 20.278], [8.666, 2.226, 21.942], [2.042, 0.511, 20.038], [0.698, 5.724, 22.141], [4.827, 10.975, 22.436], [3.143, 2.258, 19.854], [1.851, 5.711, 18.345], [4.584, 4.058, 20.318], [2.14, 4.11, 20.157], [3.412, 9.229, 21.953], [3.846, 0.969, 14.134], [7.274, 7.407, 19.884], [7.266, 3.985, 20.165], [1.667, 2.34, 18.407], [5.941, 9.226, 22.14], [4.83, 3.974, 22.433], [8.348, 2.144, 19.843], [9.555, 2.086, 18.21], [5.943, 2.224, 22.147], [0.852, 7.392, 16.604], [10.084, 7.476, 22.422], [5.863, 3.92, 18.719], [8.716, 7.479, 23.892], [6.273, 10.973, 23.958], [7.418, 9.227, 23.525], [8.669, 5.727, 21.938], [5.737, 7.539, 18.518], [1.019, 3.976, 23.96], [8.714, 0.478, 23.902], [3.415, 2.222, 21.953], [2.073, 7.427, 19.955], [8.766, 5.296, 16.547], [9.82, 7.468, 20.283], [7.421, 2.224, 23.529], [10.081, 0.478, 22.426], [3.463, 3.971, 23.909], [3.127, 9.271, 19.885], [5.75, 0.522, 18.548], [5.943, 5.727, 22.139], [6.274, 3.979, 23.954], [1.022, 7.473, 23.955], [4.507, 7.338, 20.317], [8.714, 3.977, 23.895], [0.627, 4.049, 18.555], [3.415, 5.721, 21.953], [0.594, 0.496, 18.509], [0.697, 2.226, 22.144], [6.275, 7.477, 23.953], [7.276, 10.884, 20.009], [9.246, 1.914, 16.161], [-0.056, 4.097, 16.66], [9.931, 2.178, 14.363], [0.872, 9.368, 14.823], [8.257, 10.873, 16.021], [0.674, 7.59, 18.367], [2.344, 2.608, 15.125], [9.827, 9.121, 18.286], [5.801, 7.626, 16.555], [4.654, 10.089, 14.972], [6.946, 2.234, 18.345], [9.885, 6.101, 13.556], [7.122, 9.226, 18.111], [3.303, 8.86, 15.213], [9.746, 5.942, 18.293], [4.486, 2.332, 18.363], [6.295, 9.268, 14.383], [8.438, 7.172, 15.79], [3.488, 6.524, 15.622], [3.193, 5.744, 19.823]]}, "run_times": ["melt and quench of 2 cells with the learned potential PET-MAD, 64 runs (164 atoms): 2,117 to 5,622 s each on 4 vCPUs (AMD EPYC, Intel Xeon).", "r²SCAN relaxation, 128 runs (164 atoms): 115 to 777 s each on 16 vCPUs (AMD EPYC, Intel Xeon).", "HSE06 single point, 4 runs (164 atoms): 643 to 810 s each on 16 vCPUs (AMD EPYC)."]}